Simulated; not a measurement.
{"formula": "SrCaFe2As2F2", "space_group": "P4mm", "property": "electric field gradients and quadrupole couplings", "method": {"name": "r²SCAN", "program": "dft", "known_error": "In our tests on 74 crystals, none a known magnet or with a U, 83 quadrupole couplings lay typically 10% from the measured ones, but small ones can be far off, and in four salts with nearly degenerate d orbitals Fe's Mössbauer splittings were mostly 1.6 to 3 times too large."}, "notes": ["The gradients are for atoms at rest. Vzz is the tensor's principal value of largest size. A coupling is the size of eQVzz/h, for the isotope's tabulated quadrupole moment Q (Stone, IAEA, INDC(NDS)-0833, 2021). A site's number counts its element's sites in the structure's order.", "The gradients are those of the magnetic state, whose order, uneven filling of the orbitals or slight distortion can give a site a gradient or an asymmetry that the structure's symmetry forbids. Where it makes a site's atoms differ, the largest is given. An NQR line leaves out the hyperfine field of that order, which would split it.", "The remaining notes are on the crystal's structure and ground state.", "In square sheets of Fe in tetrahedra, r²SCAN gives moments that are too large, and often a gap. Real crystals with such sheets are mostly metals, with smaller moments or, as in FeSe and LiFeAs, no magnetic order.", "r²SCAN can choose the wrong magnetic order, or give one to a crystal that really has none."], "caution": "The crystal's structure or ground state is in some doubt; see the notes after the results.", "values": {"sites": {"Sr": {"Vzz_1e21_V_per_m2": -1.04, "asymmetry": 0.25, "isotope": "87Sr", "quadrupole_coupling_size_MHz": 7.67, "highest_NQR_line_MHz": 1.27}, "Ca": {"Vzz_1e21_V_per_m2": 0.88, "asymmetry": 0.16, "isotope": "43Ca", "quadrupole_coupling_size_MHz": 0.873, "highest_NQR_line_MHz": 0.187}, "Fe": {"Vzz_1e21_V_per_m2": -2.43, "asymmetry": 0.57}, "As1": {"Vzz_1e21_V_per_m2": -3.9, "asymmetry": 0.17, "Vzz_axis": "along c", "isotope": "75As", "quadrupole_coupling_size_MHz": 29.3, "highest_NQR_line_MHz": 14.7}, "As2": {"Vzz_1e21_V_per_m2": -2.53, "asymmetry": 0.35, "Vzz_axis": "along c", "isotope": "75As", "quadrupole_coupling_size_MHz": 19.0, "highest_NQR_line_MHz": 9.72}, "F": {"Vzz_1e21_V_per_m2": -1.63, "asymmetry": 0.1}}}, "structure": {"cell": {"a": 3.978, "c": 8.791}, "sites": [["Sr", "1a", 0, 0, 0], ["Ca", "1b", 0.5, 0.5, 0.3082], ["Fe", "2c", 0.5, 0, 0.6487], ["As", "1a", 0, 0, 0.488], ["As", "1b", 0.5, 0.5, 0.811], ["F", "2c", 0.5, 0, 0.1664]], "relaxed_in": "r²SCAN", "starting_structure": "a calculated one from the Open Quantum Materials Database"}, "ground_state": {"method": "r²SCAN", "program": "dft", "energy_above_hull_meV_per_atom": 4, "magnetic_order": "antiferromagnetic"}, "notes_on_the_results": {"notes": ["By Löwdin's projections, As1's p orbital along the axis of Vzz holds 1.42 electrons, and the two across it 1.38 each on average; As2's p orbital along the axis of Vzz holds 1.41 electrons, and the two across it 1.37 each on average. These counts move charge from anions to cations, so they compare only between sites with like neighbours, and to about 0.03 electron. In our tests an imbalance of under 0.2 electron followed the gradient poorly.", "The remaining notes are on the crystal's structure and ground state.", "In its magnetic order, a distortion strains the crystal by up to 1.5%, which is averaged out in the structure that is given."]}, "run_times": {"this_property": ["r²SCAN single point with electric field gradients (16 atoms, 147 k-points, spin-polarised): 46 s on 16 vCPUs (AMD EPYC).", "r²SCAN single point (16 atoms, 147 k-points, spin-polarised): 37 s on 16 vCPUs (AMD EPYC).", "Together these used 22 vCPU-minutes."]}}